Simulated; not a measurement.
{"property": "formation energy and charge levels of a defect in a 2D semiconductor or insulator", "host": "monolayer WS₂ (2H) under 4% biaxial tension", "formula": "WS2", "defect": "an interstitial of Ti inside the layer", "symbol": "Ti_i", "series": ["Interstitials in monolayer WS₂ under 4% biaxial tension, with what is put in changing", "Ti_i in monolayer WS₂, with the biaxial strain changing"], "method": "Plane-wave PAW DFT in our DFT code, on a free-standing monolayer that repeats only in its plane, with no symmetry and no vibrations. r²SCAN+rVV10 made 102 rough relaxations in a cell of 48 sites at one k-point, from different sites, remade bonds, random moves and net spins, and from the lowest neutral shapes among 120 relaxations in a learned potential. The search had no starts from the learned potential PET-MAD. In 3,051 other cases its starts gave a neutral form over 0.1 eV (4% of a typical gap) below the other first starts' in 1.0%, and such a form of another defect in 2.4%. That test covered only neutral states. r²SCAN+rVV10 relaxed the lowest few at each charge in the main cell of 108 sites at Γ, and HSE06, which has no dispersion here, relaxed the lowest few of those, and each charge's shape at the next. r²SCAN+rVV10 also tried HSE06's lowest. rev-vdW-DF2 relaxed only r²SCAN+rVV10's lowest, or failing that HSE06's. Each of these three functionals has its own lattice, which is strained and held. Forces were brought under 0.025 eV/Å. The charges from −2 to +2 were tried. The screened hybrid is a single point on HSE06's structure. It is r²SCAN with a share of exact exchange that follows the sheet's calculated screening, from 6% at short range to 100% at long range. Spin–orbit coupling is only in the values that name it, which are single points with any moment along the normal. Each listed charge's lowest state in the main cell was tested by our DFT code's search for lower electronic states. A charged cell is corrected to a lone defect by our own form of the dielectric-slab correction (after Komsa and others, Phys. Rev. X 4, 031044), with r²SCAN+rVV10's static polarisabilities and the far atoms' potentials.", "lab_check_and_known_error": "This kind missed its lab check for levels, sites and ionisation energies, and passed it for the type of doping. The levels were measured by tunnelling in Mo and W dichalcogenides on substrates, while these sheets are free, and are themselves uncertain by 0.1 to 0.35 eV. With spin–orbit shifts added, HSE06's one-electron levels missed 21 measured depths by 0.30 eV on average (14% of the gap, against a mark of 10%), mostly by being shallower, and ordered 87% of clearly different pairs rightly. Its charge transition levels missed 12 by 0.29 eV (15%), the screened hybrid's by 0.27 (14%), and both ordered only 55% rightly. HSE06 had the measured type of doping in 24 of 26 cases, and the site, shape or spin in 10 of 14, some of them measured on thicker crystals, and two hosts' ionisation energies missed by 3% on average. Before doubtful measurements were set aside those were 25 of 29, 10 of 15 and, for three hosts, 6%. No formation energy was checked against a measurement. In r²SCAN+rVV10, and mostly in Mo and W dichalcogenides, a cell about twice as large moved formation energies and levels by 0.02 eV on average (under 1% of the mean energy or gap), though a shallow carrier's can move by 0.2. In that functional VASP repeated 49 formation energies to 0.02 eV on average (0.7% of their mean size), and 99 levels to under 0.01 eV (0.3% of the gap). In 59 cases from across this kind, a search with three times the starts found an HSE06 state that was over 0.1 eV lower (4% of a typical gap) at 10 of 195 charges, by up to 0.85 eV, though at none in a Mo or W dichalcogenide.", "definitions": "A defect counts as named while its guests stay near their sites and no other atom leaves its own by most of a bond. Other defects of the same atoms, such as swaps, weren't searched in full. Charge transition levels are thermodynamic, between the lowest shapes and spins found at each charge, and include the weakly screened energy of charging a sheet in vacuum. Of the band gaps, only the screened hybrid's and G₀W₀'s have that energy too, so a level just beyond another method's edge (a negative depth) can be inside a free sheet's gap. The screened hybrid's depths can be a few tenths of an eV too large, as its gap is mostly wider than G₀W₀'s and lacks spin–orbit coupling. A substrate or a dielectric would narrow the gap, and make donors and acceptors shallower. A carrier spreads over the cell if its mean weight on the outer half of the atoms is over 60% of that on all. A charge that is only such a carrier isn't counted, and a method that doesn't hold a charge has no value for its levels. A defect that is positive at mid-gap acts as a donor, and one that is negative as an acceptor, while a neutral one may still be a deep trap. There two charges are given where a level lies within 0.1 eV, and a neutral defect's spread carrier counts as given up. The screening length is 2π times the in-plane polarisability. One-electron levels are Kohn–Sham eigenvalues above that method's valence band, aligned by the far atoms with no charge correction. They're among the ten bands on either side of the last filled one, less those that spread over the cell. Without spin or spin–orbit coupling each holds two electrons. HSE06's solid reservoirs have r²SCAN+rVV10's cells, which are scaled to its own minimum unless they hold layers, chains or molecules. In a limit that is rich in one of the host's elements, the monolayer sets the other's, and no further compound is considered. A method in which the monolayer is unstable against its elements has no such limits. Heights count from the bent sheet, and nearest atoms are in Å from the defect's middle, with z along the normal. Moments are Hirshfeld's. A small v is a vacancy.", "notes": ["In HSE06 and r²SCAN+rVV10 neutral Ti_i is metastable, since the same atoms are lower as another defect, which is described at the end. No barrier between them was calculated, and no other neutral value is of that form.", "Ti_i(+1) is counted, in r²SCAN+rVV10 and the runs that start from it, with a net spin of 3 μB and another shape. There: One W lies 1.12 Å along the normal from a site of W, with 3 S at 2.29 Å, 1 Ti at 2.41 Å and 6 W at 3.58 Å. From it, that site's other neighbours are 3 S at 3.60 Å. One Ti lies 1.29 Å along the normal from a site of W, with 3 S at 2.31 Å and 7 W at 2.41 and 3.63 (×6) Å.", "Ti_i(-1) is counted, in r²SCAN+rVV10 and the runs that start from it, with another shape. There: One W lies 1.09 Å along the normal and 0.06 Å sideways from a site of W, with 3 S at 2.30 Å, 1 Ti at 2.31 Å and 6 W at 3.52 (×2) and 3.59 (×4) Å. From it, that site's other neighbours are 3 S at 3.56 and 3.61 (×2) Å. One Ti lies 1.22 Å along the normal and 0.09 Å sideways from a site of W, with 7 W at 2.31, 3.54 (×2), 3.63 (×2) and 3.67 (×2) Å and 3 S at 2.33 Å.", "In r²SCAN+rVV10 the level to the charge +2 lies well inside the valence band, and isn't listed.", "In r²SCAN+rVV10 the level to the charge -2 lies well inside the conduction band, and isn't listed."], "host_values": {"lattice_constants_Å": {"HSE06": [3.285], "r²SCAN+rVV10": [3.297], "rev-vdW-DF2": [3.3]}, "bonds_in_HSE06_Å": {"W–S": [2.43]}, "band_gap_eV": {"HSE06": 1.38, "screened hybrid": 1.91, "r²SCAN+rVV10": 1.02, "rev-vdW-DF2": 1.01, "r²SCAN+rVV10 with spin–orbit coupling": 0.99}, "valence_band_from_the_vacuum_eV": {"HSE06": -5.89, "screened hybrid": -6.17, "r²SCAN+rVV10": -5.69, "rev-vdW-DF2": -5.74, "r²SCAN+rVV10 with spin–orbit coupling": -5.67}, "static_screening_length_in_r²SCAN+rVV10_Å": 41.2, "formation_energy_eV_per_formula_unit": {"HSE06": -2.58, "r²SCAN+rVV10": -2.39, "rev-vdW-DF2": -2.34}}, "formation_energy_when_neutral_eV": {"caution": "Some of these results are doubtful; see the notes after them.", "from hcp Ti": {"HSE06": 2.54, "r²SCAN+rVV10": 2.61, "rev-vdW-DF2": 2.83}, "notes_on_the_results": {"caution": ["At the charge 0 the same atoms were 0.6 eV lower as another defect, in HSE06, which isn't counted."]}}, "energy_released_as_the_free_neutral_atom_joins_the_sheet_eV": {"HSE06": 1.55, "r²SCAN+rVV10": 2.26, "rev-vdW-DF2": 2.58}, "charge_with_the_Fermi_level_at_mid_gap": {"HSE06": "0", "screened hybrid": "0", "r²SCAN+rVV10": "0", "rev-vdW-DF2": "0"}, "charges_stable_within_the_gap": {"HSE06": [0], "screened hybrid": [1, 0, -1]}, "charge_transition_levels": [{"transition": "(+1/0)", "caution": "Some of these results are doubtful; see the notes after them.", "from_the_vacuum_eV": {"HSE06": -6.04, "screened hybrid": -6.0, "r²SCAN+rVV10": -5.95, "rev-vdW-DF2": -5.98, "r²SCAN+rVV10 with spin–orbit coupling": -6.03}, "above_the_valence_band_eV": {"HSE06": -0.15, "screened hybrid": 0.17, "r²SCAN+rVV10": -0.25, "rev-vdW-DF2": -0.24, "r²SCAN+rVV10 with spin–orbit coupling": -0.36}, "below_the_conduction_band_eV": {"HSE06": 1.53, "screened hybrid": 1.74, "r²SCAN+rVV10": 1.27, "rev-vdW-DF2": 1.25, "r²SCAN+rVV10 with spin–orbit coupling": 1.34}, "notes_on_the_results": {"caution": ["At the charge +1, r²SCAN+rVV10 has another shape or spin than HSE06, and rev-vdW-DF2 starts from that. At the charge 0 the same atoms were 0.6 eV lower as another defect, in HSE06, which isn't counted."]}}, {"transition": "(0/-1)", "caution": "Some of these results are doubtful; see the notes after them.", "from_the_vacuum_eV": {"HSE06": -4.42, "screened hybrid": -4.41, "r²SCAN+rVV10": -4.45, "rev-vdW-DF2": -4.66, "r²SCAN+rVV10 with spin–orbit coupling": -4.35}, "above_the_valence_band_eV": {"HSE06": 1.47, "screened hybrid": 1.76, "r²SCAN+rVV10": 1.24, "rev-vdW-DF2": 1.07, "r²SCAN+rVV10 with spin–orbit coupling": 1.32}, "below_the_conduction_band_eV": {"HSE06": -0.09, "screened hybrid": 0.15, "r²SCAN+rVV10": -0.22, "rev-vdW-DF2": -0.07, "r²SCAN+rVV10 with spin–orbit coupling": -0.34}, "notes_on_the_results": {"caution": ["At the charge -1, r²SCAN+rVV10 has another shape or spin than HSE06, and rev-vdW-DF2 starts from that. At the charge 0 the same atoms were 0.6 eV lower as another defect, in HSE06, which isn't counted."]}}], "agreement_of_the_methods": "HSE06, r²SCAN+rVV10 and rev-vdW-DF2 agree on the sign of the formation energy from the elements, and span 0.29 eV, or 10% of the largest. HSE06, screened hybrid, r²SCAN+rVV10 and rev-vdW-DF2 agree on its charge at mid-gap. From the vacuum, the 4 functionals' (+1/0) levels span 0.09 eV, or 7% of HSE06's gap. From the vacuum, the 4 functionals' (0/-1) levels span 0.25 eV, or 18% of HSE06's gap.", "states": [{"charge": 1, "method": "HSE06", "net_spin_μB": 1, "structure": "One W lies in the sheet's middle plane, in a hollow, with 6 S at 2.43 (×4) and 2.49 (×2) Å, 1 Ti at 2.45 Å and 4 W at 2.48 (×2) and 3.81 (×2) Å. One Ti lies 0.69 Å sideways from a site of W, with 6 S at 2.25 (×2) and 2.92 (×4) Å and 5 W at 2.45, 2.85 (×2) and 3.43 (×2) Å.", "largest_moments_μB": ["Ti 0.47", "W 0.39"], "Bader_charges_e": ["W +1.14", "Ti +1.49"], "one_electron_levels_in_the_gap_eV": {"HSE06": ["1.20: up, empty, 69% on W, 27% on S", "0.60: down, empty, 51% on W, 26% on Ti, 23% on S", "1.25: down, empty, 75% on W, 24% on S"], "r²SCAN+rVV10 with spin–orbit coupling": ["0.04: filled", "0.36: empty", "0.53 (×2): empty"]}, "charge_correction_eV": 0.74, "nearest_atoms": ["W -1.06 0.61 0.00", "Ti 1.06 -0.61 0.00", "S 2.40 -1.39 1.63", "S 2.40 -1.39 -1.63", "S 0.42 1.80 1.52", "S 0.42 1.80 -1.51", "S -1.35 -1.26 1.52", "S -1.35 -1.26 -1.51", "W -1.17 3.09 0.00", "W -3.26 -0.53 0.00", "S -2.79 1.61 1.48", "S -2.79 1.61 -1.48", "W 2.19 -3.23 0.00", "W 3.89 -0.29 0.00", "W 2.17 2.64 0.00", "W -1.20 -3.19 0.00"], "next_states_found": [{"higher_by_eV": {"HSE06": 0.06}, "net_spin_μB": 3, "structure": "One W lies 1.09 Å along the normal from a site of W, with 3 S at 2.30 Å, 1 Ti at 2.41 Å and 6 W at 3.56 Å. From it, that site's other neighbours are 3 S at 3.58 Å. One Ti lies 1.32 Å along the normal from a site of W, with 3 S at 2.31 Å and 7 W at 2.41 and 3.63 (×6) Å."}, {"higher_by_eV": {"HSE06": 0.15}, "net_spin_μB": 1, "structure": "One W lies 1.06 Å along the normal from a site of W, with 3 S at 2.30 Å, 1 Ti at 2.41 Å and 6 W at 3.55 Å. From it, that site's other neighbours are 3 S at 3.56 Å. One Ti lies 1.34 Å along the normal from a site of W, with 3 S at 2.31 Å and 7 W at 2.41 and 3.65 (×6) Å."}]}, {"charge": 0, "method": "HSE06", "net_spin_μB": 0, "structure": "One W lies in the sheet's middle plane, in a hollow, with 1 Ti at 2.41 Å, 6 S at 2.43 (×4) and 2.48 (×2) Å and 4 W at 2.47 (×2) and 3.82 (×2) Å. One Ti lies 0.63 Å sideways from a site of W, with 6 S at 2.28 (×2) and 2.86 (×4) Å and 5 W at 2.41, 2.90 (×2) and 3.41 (×2) Å.", "Bader_charges_e": ["W +1.08", "Ti +1.51"], "one_electron_levels_in_the_gap_eV": {"HSE06": ["1.35: empty, 76% on W, 23% on S"], "r²SCAN+rVV10 with spin–orbit coupling": ["0.01 (×2): filled", "0.95 (×2): empty"]}, "nearest_atoms": ["W -1.05 0.60 0.00", "Ti 1.05 -0.60 0.00", "S 2.43 -1.40 1.62", "S 2.43 -1.40 -1.62", "S 0.47 1.77 1.50", "S 0.47 1.77 -1.50", "S -1.29 -1.29 1.50", "S -1.29 -1.29 -1.50", "W -1.12 3.08 0.00", "W -3.22 -0.57 0.00", "S -2.76 1.59 1.49", "S -2.76 1.59 -1.49", "W 2.23 -3.25 0.00", "W 3.93 -0.31 0.00", "W 2.22 2.60 0.00", "W -1.14 -3.22 0.00"], "next_states_found": [{"higher_by_eV": {"HSE06": 0.38}, "net_spin_μB": 2, "structure": "One W lies 1.06 Å along the normal from a site of W, with 3 S at 2.29 Å, 1 Ti at 2.40 Å and 6 W at 3.54 Å. From it, that site's other neighbours are 3 S at 3.57 Å. One Ti lies 1.35 Å along the normal from a site of W, with 3 S at 2.31 Å and 7 W at 2.40 and 3.64 (×6) Å."}]}, {"charge": -1, "method": "HSE06", "net_spin_μB": 1, "structure": "One W lies in the sheet's middle plane, in a hollow, with 1 Ti at 2.41 Å, 6 S at 2.43 (×4) and 2.45 (×2) Å and 4 W at 2.49 (×2) and 3.84 (×2) Å. One Ti lies 0.61 Å sideways from a site of W, with 6 S at 2.28 (×2) and 2.85 (×4) Å and 5 W at 2.41, 2.91 (×2) and 3.41 (×2) Å.", "largest_moments_μB": ["W 0.54", "W 0.09"], "Bader_charges_e": ["W +1.08", "Ti +1.50"], "one_electron_levels_in_the_gap_eV": {"HSE06": ["0.86: up, filled, 76% on W, 24% on S"], "r²SCAN+rVV10 with spin–orbit coupling": ["0.18: filled", "0.38: filled", "0.46 (×2): filled", "0.53: filled", "0.86: empty"]}, "charge_correction_eV": 0.68, "nearest_atoms": ["W -1.04 0.60 0.00", "Ti 1.04 -0.60 0.00", "S 2.43 -1.40 1.62", "S 2.43 -1.41 -1.62", "S 0.49 1.76 1.49", "S 0.49 1.76 -1.49", "S -1.28 -1.30 1.49", "S -1.28 -1.30 -1.49", "S -2.73 1.57 1.49", "S -2.73 1.57 -1.49", "W -1.09 3.09 0.00", "W -3.22 -0.60 0.00", "W 2.25 -3.25 0.00", "W 3.94 -0.32 0.00", "W 2.23 2.60 0.00", "W -1.13 -3.23 0.00"], "next_states_found": [{"higher_by_eV": {"HSE06": 0.14}, "net_spin_μB": 1, "structure": "One W lies 1.06 Å along the normal and 0.06 Å sideways from a site of W, with 1 Ti at 2.30 Å, 3 S at 2.30 Å and 6 W at 3.50 (×2) and 3.58 (×4) Å. From it, that site's other neighbours are 3 S at 3.54 and 3.60 (×2) Å. One Ti lies 1.24 Å along the normal and 0.10 Å sideways from a site of W, with 7 W at 2.30, 3.52 (×2), 3.62 (×2) and 3.67 (×2) Å and 3 S at 2.33 Å."}]}], "lowest_neutral_shapes_of_the_search": [{"method": "r²SCAN+rVV10, roughly, in the small cell", "above_the_lowest_eV": 0.0, "net_spin_μB": 0, "structure": "One W lies in the sheet's middle plane, in a hollow, with 1 Ti at 2.40 Å, 6 S at 2.44 (×4) and 2.49 (×2) Å and 4 W at 2.46 (×2), 3.80 and 3.83 Å. One Ti lies 0.62 Å sideways from a site of W, with 6 S at 2.28 (×2), 2.75 (×2) and 2.94 (×2) Å and 5 W at 2.40, 2.82, 2.91, 3.29 and 3.52 Å. Of the host's atoms, these have drawn together: W–W from 3.30 to 2.90 Å, W–W from 3.30 to 2.91 Å, W–W from 3.30 to 2.92 Å and W–W from 3.30 to 2.93 Å."}, {"method": "r²SCAN+rVV10, roughly, in the small cell", "above_the_lowest_eV": 0.06, "net_spin_μB": 2, "structure": "One W lies 1.09 Å along the normal from a site of W, with 3 S at 2.29 Å, 1 Ti at 2.40 Å and 6 W at 3.53 (×2) and 3.55 (×4) Å. From it, that site's other neighbours are 3 S at 3.59 (×2) and 3.61 Å. One Ti lies 1.30 Å along the normal from a site of W, with 3 S at 2.31 Å and 7 W at 2.40, 3.59 (×2) and 3.62 (×4) Å."}, {"method": "r²SCAN+rVV10, roughly, in the small cell", "above_the_lowest_eV": 0.23, "net_spin_μB": 0, "structure": "One W lies 0.56 Å along the normal and 0.96 Å sideways from a site of W, with 6 S at 2.33 (×2), 2.59 (×2), 2.68 and 3.05 Å, 1 Ti at 2.40 Å and 4 W at 2.74 (×2) and 3.56 (×2) Å. From it, that site's other neighbours are 1 S at 4.52 Å. One Ti lies 1.21 Å along the normal and 0.58 Å sideways from a site of W, with 4 S at 2.25, 2.38 (×2) and 2.44 Å and 5 W at 2.40, 3.06 (×2) and 3.66 (×2) Å. The sheet bends by 0.2 Å across the cell."}, {"method": "r²SCAN+rVV10, roughly, in the small cell", "above_the_lowest_eV": 0.36, "net_spin_μB": 0, "structure": "One Ti lies in the sheet's middle plane, in a hollow, with 6 W at 2.37 (×3) and 3.85 (×3) Å and 6 S at 2.45 Å. Of the host's atoms, these have drawn together: W–W from 3.30 to 2.93 Å (×2) and W–W from 3.30 to 2.94 Å (×2)."}], "the_same_neutral_atoms_as_another_defect": {"lower_by_eV": {"HSE06": 0.62, "r²SCAN+rVV10": 0.64}, "method": "HSE06", "net_spin_μB": 0, "structure": "One S lies 1.23 Å outwards and 0.97 Å sideways from a site of S, with 1 Ti at 2.13 Å and 1 W at 2.68 Å. From it, that site's other neighbours are 2 W at 3.89 Å. One Ti lies 0.41 Å outwards and 0.98 Å sideways from a site of S, with 3 S at 2.13 and 2.53 (×2) Å and 4 W at 2.64 (×2), 3.30 and 3.45 Å."}, "run_times": ["r²SCAN+rVV10 single point in our DFT code (48 atoms): 14 s on 4 vCPUs (AMD EPYC).", "r²SCAN+rVV10 rough relaxations of the search, up to eight in turn, in our DFT code, 20 runs (49 atoms): 52 to 1,338 s each on 4 vCPUs (AMD EPYC 9755).", "relaxations with a learned potential, and not DFT (49 atoms): 8 s on one shared H100.", "r²SCAN+rVV10 single point in our DFT code, 5 runs (108 to 109 atoms): 31 to 171 s each on 16 vCPUs (AMD EPYC, AMD EPYC 9755, Intel Xeon, Intel Xeon 6975P-C).", "r²SCAN+rVV10 relaxation in our DFT code, 16 runs (109 atoms): 100 to 350 s each on 16 vCPUs (AMD EPYC 9755).", "HSE06 single point in our DFT code (108 atoms): 100 s on 16 vCPUs (AMD EPYC).", "HSE06 relaxation in our DFT code, 8 runs (109 atoms): 12 to 22 s each on one H100.", "r²SCAN+rVV10 search for a lower electronic state in our DFT code, 6 runs (109 atoms): 406 to 741 s each on 16 vCPUs (AMD EPYC 9755).", "HSE06 search for a lower electronic state in our DFT code, 5 runs (109 atoms): 34 to 50 s each on one H100.", "screened hybrid single point in our DFT code (108 atoms): 735 s on 16 vCPUs (AMD EPYC).", "screened hybrid single point with a search for a lower electronic state in our DFT code, 3 runs (109 atoms): 43 to 96 s each on one H100.", "rev-vdW-DF2 single point in our DFT code (108 atoms): 43 s on 16 vCPUs (Intel Xeon).", "rev-vdW-DF2 relaxation with a search for a lower electronic state in our DFT code, 3 runs (109 atoms): 110 to 418 s each on 16 vCPUs (AMD EPYC 9755).", "r²SCAN+rVV10 spin–orbit single point in our DFT code (108 atoms): 14 s on one H100.", "r²SCAN+rVV10 spin–orbit single point with a search for a lower electronic state in our DFT code, 3 runs (109 atoms): 17 to 42 s each on one H100."]}